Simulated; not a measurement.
{"material": "amorphous SiO₂/largely crystalline HfO₂ with an oxide layer of 75% Ba and 25% B", "family": "dipole layers between amorphous silica and largely crystalline hafnia", "design": {"dopant": "B", "codopant": "Ba", "share": 75}, "added_cations_1e14_per_cm2": {"B": 1.81, "Ba": 5.44}, "method": "Learned potentials made this structure. NEP89 quenched the two films, and PET-MAD relaxed them, and then, with every mass set to 25 u, melted the middle of the stack at 5000 K, held it at 3200 K for 4.5 ps, cooled it to 1400 K in 9 ps and then to 100 K, and relaxed it. r²SCAN at 500 eV (PAW, Γ point, dipole correction) then relaxed it for up to 12 steps, towards 0.12 eV/Å. Atoms tagged 0 stayed where the potentials put them, and those tagged 2 moved as one body. The undoped stacks' and crystalline oxides' values were calculated beforehand in the DFT code, with the same PAW files. A threshold shift is the vacuum step of a blank, which is the same stack with a layer of HfO₂, less this stack's.", "check_against_measurements": "This method missed its check: for six elements, differences between mean shifts were 0.32 V off, where 0.25 was allowed and predicting no change gives 0.44. That supports a large change's direction, and not its size. The other quantities are unchecked. No measured shift was compared for B. No measured shift was compared for Ba.", "limits": "There is no silicon channel, gate metal or fixed charge, and the layer was put at the interface by hand. The potentials have no explicit long-range electrostatics. PET-MAD's energies favour large dipoles more than r²SCAN's do, so it probably exaggerates differences between layers. The slab's free faces can set its gap. The melt's height is fixed by an assumed volume for each oxide, which the added thickness mostly repeats.", "note": "This is one small glass. Its step scatters from glass to glass by 0.6 to 1.2 V, depending on the layer, so only the mean of many is a prediction. A state's shares are as the DFT code divides it among the atoms, and another division would give other shares.", "zero_of_the_shifts": "The blank only adds HfO₂ to HfO₂, which should shift nothing, yet its vacuum step lies 0.26 ± 0.05 V from that of the stack with no layer, for an unknown cause. So the zero of these shifts is unsure by about that much, and those from the blank were mostly more negative than the measured ones.", "threshold_shift_of_all_cells_V": {"mean": -1.201, "standard_error": 0.093, "cells": 127, "mean_from_the_stack_with_no_layer": -0.94}, "r2SCAN": {"vacuum_step_hafnia_less_silica_eV": -0.343, "slab_gap_eV": 4.278, "highest_filled_state_shares": {"O": 0.94, "Si": 0.0, "Hf": 0.04, "Ba": 0.01, "B": 0.01}, "lowest_empty_state_shares": {"O": 0.47, "Si": 0.02, "Hf": 0.5, "Ba": 0.01, "B": 0.0}, "threshold_shift_V": -0.454, "largest_force_left_eV_per_angstrom": 0.105, "dopants": {"B": {"effective_coordination_number": 2.91, "oxygen_bond_angstrom": 1.372, "share_of_its_oxygens_on_Si": 0.33, "share_of_its_oxygens_on_Hf": 0.5}, "Ba": {"effective_coordination_number": 5.63, "oxygen_bond_angstrom": 2.733, "share_of_its_oxygens_on_Si": 0.46, "share_of_its_oxygens_on_Hf": 0.57}}, "Si_O_Si_bridges": 43, "oxygens_on_one_Si": 10, "O_O_bonds": 0}, "structure_from_the_learned_potentials": {"cell_angstrom": [10.5, 10.5, 29.0], "elements": "O Si O O Si O O O Si O O O Si Si O O Si O O Si Si Si O O O O O O O Si Si O O Si O Si Si O Si O O O O O O O Si O O Si O Si O Si O Si O O O Si O O O Si O O Si Si O O O O O O Hf O O Hf O Hf O Hf O O Hf O O O O O O Hf O O Hf Hf O O Hf O Hf O O O O O O Hf Hf Hf O Hf O Hf Hf O Hf O O O O Hf O O O Hf Hf O O Hf O O O Hf O O Hf O O O Hf O O O Ba O O B Ba Ba Ba O O O Ba O O Ba O B O", "tags": "11101001111001111000000001101101110011010000100011111010011010010000101122212222121121212211212111112211211111222112112211221221122212111222122111111111111111111", "positions_angstrom": [[9.828, 7.076, 11.588], [0.183, 8.306, 10.942], [5.897, 6.032, 9.074], [5.727, 4.44, 7.154], [4.899, 8.81, 11.236], [9.86, 3.636, 5.754], [4.069, 10.345, 7.493], [7.647, 7.708, 10.303], [2.149, 1.684, 10.761], [6.781, 3.7, 9.429], [5.297, 7.726, 12.406], [3.89, 1.062, 5.15], [5.192, 7.603, 5.938], [6.271, 7.502, 13.685], [2.561, 3.221, 11.037], [3.173, 5.916, 9.105], [1.559, 6.26, 9.181], [2.062, 2.992, 5.503], [9.553, 6.292, 5.912], [6.739, 4.906, 8.312], [4.602, 10.347, 5.948], [10.162, 10.208, 6.38], [0.714, 2.523, 7.69], [4.682, 3.587, 5.066], [3.867, 2.398, 7.409], [7.616, 5.355, 11.649], [2.088, 0.903, 12.167], [0.279, 1.008, 5.583], [8.724, 1.998, 8.968], [8.478, 8.611, 9.229], [3.622, 2.554, 5.789], [0.984, 5.091, 10.129], [5.829, 1.38, 8.815], [8.206, 6.81, 11.605], [6.201, 0.14, 6.115], [4.479, 6.776, 8.782], [1.637, 4.527, 11.565], [3.447, 9.364, 11.586], [4.22, 1.172, 8.435], [3.256, 1.107, 9.71], [7.399, 4.626, 5.178], [4.439, 8.884, 5.24], [8.222, 4.952, 7.625], [5.248, 6.187, 5.144], [6.0, 10.005, 11.197], [1.017, 6.368, 7.62], [5.783, 4.693, 5.562], [9.318, 7.638, 8.248], [0.545, 4.073, 12.641], [5.71, 5.379, 15.752], [2.572, 9.433, 14.104], [2.288, 9.823, 12.619], [0.86, 9.117, 12.146], [8.778, 4.847, 6.079], [7.777, 7.533, 13.056], [7.301, 9.563, 6.618], [8.658, 9.953, 5.839], [1.276, 7.7, 9.895], [2.714, 5.503, 12.257], [10.303, 7.266, 7.004], [7.148, 1.622, 11.058], [10.142, 0.188, 7.934], [4.367, 7.405, 7.309], [7.149, 2.099, 9.494], [7.586, 9.566, 8.221], [0.325, 8.695, 6.35], [10.347, 1.604, 8.702], [0.586, 2.57, 6.075], [8.254, 2.871, 18.632], [6.732, 8.081, 6.215], [9.621, 9.305, 10.176], [4.662, 7.999, 9.849], [8.703, 9.468, 21.919], [5.203, 6.745, 22.119], [1.704, 8.219, 23.504], [0.097, 5.654, 20.319], [3.445, 1.823, 23.928], [10.45, 0.382, 22.398], [5.196, 4.215, 21.922], [10.45, 5.631, 22.405], [7.736, 0.147, 12.802], [5.206, 8.218, 23.509], [1.091, 0.845, 17.821], [2.844, 1.947, 15.576], [6.951, 0.381, 22.405], [3.491, 5.806, 20.186], [6.949, 1.82, 23.933], [5.188, 3.92, 18.631], [10.453, 9.514, 23.871], [1.701, 6.744, 22.116], [8.376, 8.072, 17.368], [9.015, 4.29, 19.803], [1.7, 1.495, 22.112], [6.3, 8.42, 14.989], [8.697, 2.967, 23.509], [1.624, 7.575, 20.0], [3.116, 8.581, 19.416], [6.297, 0.588, 20.057], [6.431, 8.448, 17.005], [4.209, 1.427, 18.322], [1.698, 2.966, 23.506], [6.956, 9.514, 23.882], [0.171, 0.9, 14.934], [0.343, 3.152, 19.635], [3.453, 7.075, 23.928], [5.637, 6.405, 17.064], [3.052, 2.991, 20.19], [4.906, 2.292, 19.908], [10.091, 7.05, 17.668], [1.004, 2.047, 16.218], [10.45, 1.82, 23.929], [3.451, 5.631, 22.403], [8.702, 6.745, 22.117], [4.846, 9.612, 19.515], [1.654, 1.455, 19.652], [8.7, 1.498, 22.116], [8.508, 3.621, 16.782], [10.282, 3.658, 15.863], [3.455, 9.517, 23.88], [10.454, 7.072, 23.933], [0.362, 7.434, 15.947], [5.414, 5.885, 19.259], [5.208, 9.465, 21.923], [5.201, 1.494, 22.119], [0.126, 8.407, 19.066], [8.704, 8.218, 23.506], [6.95, 5.63, 22.407], [0.167, 0.478, 20.377], [3.46, 0.487, 20.378], [3.45, 0.381, 22.402], [6.941, 4.263, 23.883], [1.707, 9.466, 21.919], [1.564, 6.326, 18.377], [5.197, 2.969, 23.508], [5.974, 7.889, 19.196], [9.174, 5.247, 18.001], [1.878, 4.499, 19.392], [8.692, 4.217, 21.925], [6.955, 7.071, 23.934], [1.698, 4.216, 21.922], [4.154, 2.747, 16.8], [10.443, 4.263, 23.879], [3.446, 4.266, 23.88], [4.845, 9.486, 17.53], [8.736, 10.42, 18.997], [0.646, 1.567, 10.1], [8.14, 1.867, 15.857], [6.992, 1.15, 16.222], [1.691, 5.458, 14.695], [9.208, 2.436, 13.218], [5.146, 4.774, 11.694], [7.126, 4.627, 15.837], [2.264, 3.545, 17.657], [4.375, 4.499, 15.73], [2.48, 9.387, 16.509], [5.726, 6.058, 14.241], [7.24, 10.372, 16.662], [9.192, 9.352, 14.645], [5.806, 1.798, 16.164], [6.974, 0.357, 11.747], [7.089, 5.351, 20.192]]}, "structure_after_r2SCAN": {"cell_angstrom": [10.5, 10.5, 29.0], "elements": "O Si O O Si O O O Si O O O Si Si O O Si O O Si Si Si O O O O O O O Si Si O O Si O Si Si O Si O O O O O O O Si O O Si O Si O Si O Si O O O Si O O O Si O O Si Si O O O O O O Hf O O Hf O Hf O Hf O O Hf O O O O O O Hf O O Hf Hf O O Hf O Hf O O O O O O Hf Hf Hf O Hf O Hf Hf O Hf O O O O Hf O O O Hf Hf O O Hf O O O Hf O O Hf O O O Hf O O O Ba O O B Ba Ba Ba O O O Ba O O Ba O B O", "tags": "11101001111001111000000001101101110011010000100011111010011010010000101122212222121121212211212111112211211111222112112211221221122212111222122111111111111111111", "positions_angstrom": [[9.812, 7.082, 11.573], [0.158, 8.318, 10.929], [5.884, 6.021, 9.084], [5.727, 4.44, 7.154], [4.805, 8.894, 11.091], [9.86, 3.636, 5.754], [4.069, 10.345, 7.493], [7.632, 7.689, 10.272], [2.146, 1.712, 10.754], [6.788, 3.708, 9.412], [5.27, 7.805, 12.198], [3.89, 1.062, 5.15], [5.192, 7.603, 5.938], [6.186, 7.663, 13.514], [2.552, 3.254, 11.001], [3.167, 5.932, 9.117], [1.554, 6.274, 9.176], [2.062, 2.992, 5.503], [9.553, 6.292, 5.912], [6.739, 4.906, 8.312], [4.602, 10.347, 5.948], [10.162, 10.208, 6.38], [0.714, 2.523, 7.69], [4.682, 3.587, 5.066], [3.867, 2.398, 7.409], [7.638, 5.334, 11.646], [2.107, 0.933, 12.153], [0.279, 1.008, 5.583], [8.723, 2.005, 8.938], [8.467, 8.603, 9.222], [3.622, 2.554, 5.789], [0.948, 5.086, 10.073], [5.833, 1.399, 8.758], [8.191, 6.805, 11.583], [6.201, 0.14, 6.115], [4.479, 6.776, 8.782], [1.62, 4.558, 11.51], [3.331, 9.365, 11.438], [4.22, 1.172, 8.435], [3.255, 1.134, 9.703], [7.399, 4.626, 5.178], [4.439, 8.884, 5.24], [8.222, 4.952, 7.625], [5.248, 6.187, 5.144], [5.847, 10.133, 11.035], [1.017, 6.368, 7.62], [5.783, 4.693, 5.562], [9.318, 7.638, 8.248], [0.529, 4.119, 12.58], [5.44, 5.667, 15.604], [2.616, 9.395, 14.009], [2.259, 9.837, 12.556], [0.811, 9.164, 12.117], [8.778, 4.847, 6.079], [7.721, 7.582, 12.981], [7.301, 9.563, 6.618], [8.658, 9.953, 5.839], [1.254, 7.71, 9.887], [2.68, 5.579, 12.151], [10.303, 7.266, 7.004], [7.102, 1.67, 11.001], [10.142, 0.188, 7.934], [4.367, 7.405, 7.309], [7.142, 2.117, 9.442], [7.586, 9.566, 8.221], [0.325, 8.695, 6.35], [10.347, 1.604, 8.702], [0.586, 2.57, 6.075], [8.006, 3.149, 18.323], [6.732, 8.081, 6.215], [9.592, 9.315, 10.169], [4.646, 8.085, 9.712], [8.369, 9.85, 21.558], [4.87, 7.128, 21.758], [1.371, 8.602, 23.143], [-0.242, 6.043, 19.936], [3.112, 2.206, 23.567], [10.117, 0.765, 22.037], [4.863, 4.598, 21.561], [10.117, 6.014, 22.044], [7.535, 0.162, 12.724], [4.872, 8.601, 23.148], [0.928, 1.163, 17.522], [2.674, 2.287, 15.23], [6.618, 0.764, 22.044], [3.136, 6.211, 19.86], [6.616, 2.203, 23.572], [4.883, 4.369, 18.366], [10.12, 9.897, 23.51], [1.368, 7.127, 21.756], [8.101, 8.388, 17.098], [8.717, 4.634, 19.456], [1.367, 1.878, 21.751], [6.14, 8.682, 14.724], [8.364, 3.35, 23.148], [1.406, 7.922, 19.669], [2.893, 8.933, 19.101], [6.055, 0.975, 19.818], [6.14, 8.822, 16.727], [4.212, 1.771, 18.047], [1.364, 3.349, 23.145], [6.623, 9.897, 23.521], [0.037, 1.061, 14.678], [0.053, 3.539, 19.295], [3.12, 7.458, 23.567], [5.325, 6.777, 16.824], [2.776, 3.371, 19.845], [4.654, 2.767, 19.655], [9.789, 7.341, 17.406], [0.843, 2.305, 15.886], [10.116, 2.203, 23.568], [3.118, 6.014, 22.042], [8.369, 7.128, 21.756], [4.543, 10.129, 19.112], [1.313, 1.839, 19.358], [8.367, 1.88, 21.755], [8.302, 3.843, 16.477], [10.075, 3.871, 15.549], [3.122, 9.9, 23.519], [10.121, 7.455, 23.572], [0.044, 7.675, 15.68], [5.109, 6.349, 18.967], [4.875, 9.848, 21.562], [4.868, 1.876, 21.758], [-0.068, 8.763, 18.697], [8.371, 8.601, 23.145], [6.617, 6.013, 22.046], [-0.189, 0.861, 20.025], [3.115, 0.878, 20.006], [3.117, 0.764, 22.041], [6.608, 4.646, 23.522], [1.374, 9.849, 21.558], [1.322, 6.663, 18.007], [4.864, 3.352, 23.147], [5.712, 8.365, 18.866], [8.906, 5.517, 17.637], [1.601, 4.852, 19.021], [8.358, 4.6, 21.564], [6.622, 7.454, 23.573], [1.364, 4.598, 21.562], [3.956, 3.027, 16.497], [10.11, 4.646, 23.518], [3.113, 4.649, 23.519], [4.501, 9.833, 17.138], [8.384, 10.642, 18.768], [0.637, 1.582, 10.102], [7.879, 2.152, 15.449], [6.725, 1.458, 15.833], [1.504, 5.723, 14.564], [9.086, 2.574, 12.951], [5.083, 4.766, 11.753], [6.791, 4.844, 15.787], [2.014, 3.819, 17.336], [4.077, 4.837, 15.522], [2.084, 9.519, 16.364], [5.589, 6.26, 14.082], [6.961, 10.717, 16.383], [8.961, 9.558, 14.532], [5.54, 2.095, 15.696], [6.833, 0.411, 11.649], [6.788, 5.763, 19.839]]}, "run_times": ["melt and quench of 2 cells with the learned potential PET-MAD, 64 runs (161 atoms): 2,412 to 5,776 s each on 4 vCPUs (AMD EPYC, Intel Xeon).", "r²SCAN relaxation, 127 runs (161 atoms): 145 to 1,361 s each on 16 vCPUs (AMD EPYC, Intel Xeon).", "HSE06 single point, 4 runs (161 atoms): 415 to 1,049 s each on 16 vCPUs (AMD EPYC, Intel Xeon)."]}